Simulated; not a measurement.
{"formula": "C5H7O2Tl", "space_group": "Iba2", "property": "electric field gradients and quadrupole couplings", "method": {"name": "r²SCAN+rVV10", "program": "dft", "known_error": "In our tests on 74 crystals, 83 quadrupole couplings of various elements lay typically 10% from the measured ones, and within 25% four times in five, though small ones can be far off."}, "notes": ["The gradients are for atoms at rest. Vzz is the tensor's principal value of largest size. A coupling is the size of eQVzz/h, for the isotope's tabulated quadrupole moment Q (Stone, IAEA, INDC(NDS)-0833, 2021). A site's number counts its element's sites in the structure's order.", "Spin–orbit coupling is left out, which can move the gradients at and beside Tl. In our tests it moved some heavy elements' by next to nothing, and Bi's in Bi₂Se₃ by over half.", "We haven't compared a gradient at Tl with measurement, so the known error doesn't cover it.", "Our tests had no ²H. Where water or a CH₃, NH₃ or NH₄ group turns, a measured coupling is an average, and can be far smaller.", "The remaining notes are on the crystal's structure and ground state.", "The gap in r²SCAN+rVV10 is typically 20 to 30% too narrow, by our tests."], "structure": {"cell": {"a": 10.941, "b": 20.308, "c": 5.34}, "sites": [["Tl", "8c", 0.1159, 0.2393, 0], ["H", "8c", 0.0086, 0.4276, 0.4585], ["H", "8c", 0.0136, 0.1075, 0.6442], ["H", "8c", 0.0859, 0.0334, 0.5462], ["H", "8c", 0.1126, 0.3941, 0.2443], ["H", "8c", 0.1496, 0.4684, 0.4063], ["H", "8c", 0.1347, 0.0754, 0.822], ["H", "8c", 0.2238, 0.0439, 0.2373], ["C", "8c", 0.1009, 0.0816, 0.6306], ["C", "8c", 0.1059, 0.4203, 0.4219], ["C", "8c", 0.1595, 0.3777, 0.625], ["C", "8c", 0.1912, 0.123, 0.4869], ["C", "8c", 0.2504, 0.4058, 0.7798], ["O", "8c", 0.1188, 0.3198, 0.6413], ["O", "8c", 0.2088, 0.1809, 0.5683]], "relaxed_in": "r²SCAN+rVV10", "starting_structure": "a measured one from the Crystallography Open Database"}, "values": {"sites": {"Tl": {"Vzz_1e21_V_per_m2": -19.9, "asymmetry": 0.37}, "H1": {"Vzz_1e21_V_per_m2": 2.79, "asymmetry": 0.03, "isotope": "2H", "quadrupole_coupling_size_MHz": 0.193, "highest_NQR_line_MHz": 0.146}, "H2": {"Vzz_1e21_V_per_m2": 2.76, "asymmetry": 0.02, "isotope": "2H", "quadrupole_coupling_size_MHz": 0.191, "highest_NQR_line_MHz": 0.144}, "H3": {"Vzz_1e21_V_per_m2": 2.83, "asymmetry": 0.03, "isotope": "2H", "quadrupole_coupling_size_MHz": 0.196, "highest_NQR_line_MHz": 0.148}, "H4": {"Vzz_1e21_V_per_m2": 2.81, "asymmetry": 0.03, "isotope": "2H", "quadrupole_coupling_size_MHz": 0.194, "highest_NQR_line_MHz": 0.147}, "H5": {"Vzz_1e21_V_per_m2": 2.81, "asymmetry": 0.03, "isotope": "2H", "quadrupole_coupling_size_MHz": 0.194, "highest_NQR_line_MHz": 0.147}, "H6": {"Vzz_1e21_V_per_m2": 2.75, "asymmetry": 0.02, "isotope": "2H", "quadrupole_coupling_size_MHz": 0.19, "highest_NQR_line_MHz": 0.144}, "H7": {"Vzz_1e21_V_per_m2": 2.96, "asymmetry": 0.14, "isotope": "2H", "quadrupole_coupling_size_MHz": 0.204, "highest_NQR_line_MHz": 0.16}, "C1": {"Vzz_1e21_V_per_m2": 0.4, "asymmetry": 0.34}, "C2": {"Vzz_1e21_V_per_m2": 0.5, "asymmetry": 0.45}, "C3": {"Vzz_1e21_V_per_m2": 4.43, "asymmetry": 0.47}, "C4": {"Vzz_1e21_V_per_m2": 4.19, "asymmetry": 0.55}, "C5": {"Vzz_1e21_V_per_m2": -0.164, "asymmetry": 0.59}, "O1": {"Vzz_1e21_V_per_m2": -14.1, "asymmetry": 0.38, "Vzz_axis": "at 89° to its shortest bond (to C)", "isotope": "17O", "quadrupole_coupling_size_MHz": 8.73, "highest_NQR_line_MHz": 2.55}, "O2": {"Vzz_1e21_V_per_m2": -13.0, "asymmetry": 0.54, "Vzz_axis": "at 90° to its shortest bond (to C)", "isotope": "17O", "quadrupole_coupling_size_MHz": 8.04, "highest_NQR_line_MHz": 2.29}}}, "ground_state": {"method": "r²SCAN+rVV10", "program": "dft", "energy_above_hull_meV_per_atom": 131, "magnetic_order": "none"}, "notes_on_the_results": {"notes": ["By Löwdin's projections, O1's p orbital along the axis of Vzz holds 1.82 electrons, and the two across it 1.48 each on average; O2's p orbital along the axis of Vzz holds 1.80 electrons, and the two across it 1.49 each on average. These counts move charge from anions to cations, so they compare only between sites with like neighbours, and to about 0.03 electron. In our tests such counts followed large changes of a gradient, but not always those of about 10%.", "The remaining notes are on the crystal's structure and ground state.", "Its volume ends 6% smaller than in the measured structure from which it began. The calculation leaves out thermal and zero-point expansion."]}, "run_times": {"this_property": ["r²SCAN+rVV10 single point with electric field gradients (60 atoms, 64 k-points): 33 s on 16 vCPUs (AMD EPYC).", "r²SCAN+rVV10 single point (60 atoms, 64 k-points): 40 s on 16 vCPUs (AMD EPYC).", "Together these used 19 vCPU-minutes."]}}